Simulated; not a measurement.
{"formula": "Sr2NiSbO6", "space_group": "I4/m", "property": "Bader charges", "method": {"name": "r²SCAN+U (U = 2.4 eV on Ni), with Bader's analysis of the density", "program": "our DFT code", "known_error": "In our tests on over 100 crystals, our DFT code's and VASP's mean charges of an element differed by 0.01 e in the median, and by about 0.3 e at most, in perchlorates, where our DFT code's match a calculation with all the electrons."}, "notes": ["Sites are numbered by element in the order of the structure's list, and are given only where an element's atoms differ by 0.05 e or more.", "A Bader charge is not an oxidation state: in a salt it's usually smaller, and in an alloy it also counts how the atoms share the space.", "Our own script averages the atoms' charges, and gives any maximum of the density on a bond between two like atoms of a non-metal or metalloid to those atoms.", "The values leave out spin–orbit coupling.", "The remaining notes are on the crystal's structure and ground state.", "In our tests on oxides, the gap in r²SCAN with a U missed measured ones by 0.5 eV on average, and was about as often too wide as too narrow.", "r²SCAN+U can choose the wrong magnetic order, or give one to a crystal that really has none."], "values": {"mean_charges_e": {"Sr": 1.63, "Ni": 1.52, "Sb": 3.03, "O": -1.3}, "charges_of_unlike_sites_e": {"O1": -1.35, "O2": -1.28}, "mean_basin_volumes_Å3": {"Sr": 15.4, "Ni": 7.7, "Sb": 8.6, "O": 12.4}}, "structure": {"cell": {"a": 5.434, "c": 8.236}, "sites": [["Sr", "4d", 0, 0.5, 0.25], ["Ni", "2a", 0, 0, 0], ["Sb", "2b", 0, 0, 0.5], ["O", "4e", 0, 0, 0.2621], ["O", "8h", 0.1995, 0.2904, 0]], "relaxed_in": "r²SCAN+U (U = 2.4 eV on Ni)", "starting_structure": "a calculated one from the Alexandria database"}, "ground_state": {"method": "r²SCAN+U", "program": "our DFT code", "energy_above_hull_meV_per_atom": 37, "magnetic_order": "ferromagnetic"}, "notes_on_the_results": {"notes": ["The remaining notes are on the crystal's structure and ground state.", "The gap depends on the magnetic order: on the k-points of the final runs in r²SCAN+U, an order with opposed spins at +10.1 meV per Ni has a gap about 0.3 eV wider than the given order's."]}, "run_times": {"this_property": ["Our DFT code, r²SCAN+U single point with Bader charges (10 atoms, 8×8×8 k-mesh, spin-polarised): 23 s on 16 vCPUs (AMD EPYC)."]}}